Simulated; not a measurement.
{"material": "ZrVSi on SiGe(001)", "family": "metallic compounds on silicon and germanium", "design": {"semiconductor": "SiGe", "face": "(001)", "contact": "ZrVSi"}, "name": "ZrVSi on SiGe(001)", "semiconductor": "SiGe", "semiconductor_face": "(001)", "contact": "ZrVSi", "contact_structure": "relaxed from COD 9008332", "contact_space_group": "P4/nmm", "spin": "none, so any magnetic order is left out", "terminating_element": null, "segregated_element": null, "method": "Periodic cells of alternating semiconductor and contact, each with two interfaces and its own orientation of the contact, which takes the strain. The learned potential PET-MAD chose each cell's endings and arrangement. Our DFT code then relaxed all but the semiconductor's middle in r²SCAN (PAW, 480 eV). A barrier joins r²SCAN's Fermi level to the bulk's HSE06 band edges through the electrostatic potential in that middle, with spin–orbit coupling in the valence edge. It and the interface energy are means of the cell's two interfaces. The interface energy is against the bulk semiconductor and the strained contact, whose strain energy is the learned potential's, at the chemical potentials given, which are in the middle of any range that is left free, and against the pure element for any added atoms. That with no reservoir has each cell at the potentials that favour it least, of those that the two crystals allow. A relaxation has settled once its forces are under 0.12 eV/Å and the next step promises under 0.03 eV, or once they are under 0.35 eV/Å and two steps have gained under 0.03 eV.", "check_against_measurements": {"summary": "This method failed its comparison with measurements on such contacts. Against published barriers of 12 compound contacts on Si and Ge, half of them sputtered nitrides and most with one reading, it was 0.30 eV off (root mean square). The difference between two contacts was 0.36 eV off, which is worse than the 0.26 eV of predicting none, and had the right sign in only 7 of 18 pairs that differ by 0.2 eV or more. Three of the nitrides, including the worst miss, had an amorphous layer at the interface, which the calculation lacks, but it fails without them too. SiGe and interface energies are unchecked. So these values are this method's, and aren't known to be a real contact's.", "properties": {}}, "notes": ["every interface is clean and at 0 K; the search lets the outer 3 to 4 Å of each crystal mix, which for a reactive metal can take up most or all of the contact, as that may be only 11 Å thick", "the search is short and can miss the lowest arrangement, and the barriers have no image lowering or band bending", "the k-mesh is shifted to leave out the zone's centre, so states at a band's very edge aren't sampled; a negative barrier means that the Fermi level lies in the band, and its size is rough", "VASP supplied the band edges' small steps from the k-mesh to the true extrema, and the spin–orbit shift", "SiGe is an ordered crystal, which stands for the alloy with equal parts"], "caution": "Some of these results are doubtful; see the notes after them.", "electron_barrier_eV": 0.33, "hole_barrier_eV": 0.71, "hse06_band_gap_eV": 1.03, "interface_energy_J_per_m2": 0.7, "interface_energy_with_no_reservoir_J_per_m2": 2.12, "values_are": "means over the cells", "cells_without_a_result": 0, "barrier_standard_error_eV": 0.16, "barrier_standard_error_is": "from these cells' scatter", "chemical_potentials_against_the_elements_eV": {"Si": 0.01, "Ge": 0.01, "Zr": -1.23, "V": -1.23}, "cells": [{"contact_face": "(101)", "contact_strains_percent": [6.6, -3.4], "area_angstrom2": 61.5, "formula": "Ge36Si50V16Zr24", "electron_barrier_eV": 0.5, "hole_barrier_eV": 0.53, "interface_energy_J_per_m2": 0.86, "rough_electron_barriers_at_the_semiconductors_upper_and_lower_faces_from_the_field_in_its_middle_eV": [0.23, 0.78], "depth_of_the_deepest_atom_whose_bonding_differs_from_the_bulks_angstrom": 4.1, "k_mesh": [4, 4, 1], "largest_force_eV_per_angstrom": 0.085, "relaxation_settled": true, "thickest_mixed_layer_angstrom": 1.8, "contact_atoms": 56, "contact_atoms_over_3.6_angstrom_from_the_semiconductors": 32, "structure_from_the_learned_potential": {"lattice_angstrom": [[7.841, 0.0, 0.0], [0.0, 7.841, 0.0], [-1.959, 4.16, 39.425]], "species": ["Zr", "Zr", "V", "V", "Si", "Si", "Si", "Si", "V", "V", "Zr", "Zr", "Zr", "Zr", "Si", "Si", "Ge", "Ge", "Zr", "Zr", "Ge", "Ge", "Si", "Si", "Si", "Si", "Ge", "Ge", "Ge", "Ge", "Si", "Si", "Si", "Si", "Ge", "Ge", "Ge", "Ge", "Si", "Si", "Si", "Si", "Ge", "Ge", "Ge", "Ge", "Si", "Si", "Si", "Si", "Ge", "Ge", "Ge", "Ge", "Si", "Si", "Si", "Si", "Ge", "Ge", "Ge", "Ge", "Si", "Si", "Si", "Si", "Ge", "Ge", "Ge", "Ge", "Si", "Si", "Si", "Si", "Ge", "Ge", "Ge", "Ge", "Si", "Si", "Si", "Si", "Zr", "Zr", "Ge", "Ge", "Ge", "Ge", "Zr", "Zr", "Zr", "Zr", "V", "V", "Si", "Si", "Si", "Si", "V", "V", "Zr", "Zr", "Zr", "Zr", "V", "V", "Si", "Si", "Si", "Si", "V", "V", "Zr", "Zr", "Zr", "Zr", "V", "V", "Si", "Si", "Si", "Si", "V", "V", "Zr", "Zr"], "cartesian_positions_angstrom": [[7.838, 0.432, -15.883], [3.918, 0.432, -15.883], [3.915, 5.326, -15.43], [7.835, 5.326, -15.429], [7.837, 2.884, -14.758], [3.916, 2.884, -14.758], [5.877, 6.873, -14.58], [1.956, 6.872, -14.58], [5.876, 4.478, -13.998], [1.956, 4.478, -13.998], [1.958, 1.553, -13.29], [5.878, 1.553, -13.29], [3.917, 6.633, -12.7], [7.838, 6.633, -12.699], [7.836, 3.754, -12.592], [3.916, 3.752, -12.59], [7.844, 1.456, -10.967], [3.924, 1.453, -10.966], [1.957, 4.037, -10.787], [5.879, 4.037, -10.787], [3.919, 6.047, -10.11], [7.839, 6.048, -10.109], [1.965, 1.745, -9.395], [5.885, 1.745, -9.395], [5.879, 5.851, -8.737], [1.958, 5.851, -8.737], [1.961, 3.736, -7.654], [5.882, 3.736, -7.654], [1.961, 0.087, -7.616], [5.882, 0.088, -7.616], [3.921, 3.878, -6.273], [3.921, 0.04, -6.238], [0.0, 3.878, -6.273], [0.0, 0.04, -6.237], [3.921, 5.881, -4.852], [3.921, 1.96, -4.852], [0.0, 5.881, -4.852], [0.0, 1.96, -4.852], [5.881, 1.96, -3.465], [5.881, 5.881, -3.465], [1.96, 1.96, -3.465], [1.96, 5.881, -3.465], [5.881, 3.921, -2.079], [5.881, 0.0, -2.079], [1.96, 3.921, -2.079], [1.96, 0.0, -2.079], [0.0, 0.0, -0.693], [0.0, 3.921, -0.693], [3.921, 0.0, -0.693], [3.921, 3.921, -0.693], [0.0, 1.96, 0.693], [0.0, 5.881, 0.693], [3.921, 1.96, 0.693], [3.921, 5.881, 0.693], [1.96, 5.881, 2.079], [1.96, 1.96, 2.079], [5.881, 5.881, 2.079], [5.881, 1.96, 2.079], [1.96, 0.0, 3.465], [1.96, 3.921, 3.465], [5.881, 0.0, 3.465], [5.881, 3.921, 3.465], [3.921, 3.921, 4.852], [3.921, 0.0, 4.852], [7.841, 3.921, 4.852], [7.841, 0.0, 4.852], [3.922, 5.872, 6.21], [3.92, 1.969, 6.278], [7.842, 5.872, 6.21], [7.84, 1.969, 6.278], [1.961, 5.847, 7.578], [5.882, 5.847, 7.578], [5.879, 1.98, 7.696], [1.959, 1.98, 7.696], [5.888, 7.783, 8.958], [1.967, 7.783, 8.957], [1.959, 3.965, 9.069], [5.879, 3.965, 9.069], [0.005, -0.02, 10.42], [3.926, -0.02, 10.421], [7.838, 4.013, 10.542], [3.917, 4.013, 10.542], [1.958, 5.981, 11.38], [5.879, 5.981, 11.38], [7.833, 1.885, 11.789], [3.912, 1.885, 11.789], [7.839, 6.965, 13.056], [3.918, 6.965, 13.057], [7.838, 4.087, 13.311], [3.917, 4.086, 13.311], [5.878, 1.25, 13.857], [1.957, 1.25, 13.857], [1.956, 6.172, 14.596], [5.877, 6.172, 14.596], [1.956, 3.777, 15.194], [5.877, 3.777, 15.194], [7.838, 7.76, 15.353], [3.918, 7.76, 15.353], [3.915, 5.328, 16.042], [7.836, 5.328, 16.043], [3.918, 2.374, 16.495], [7.839, 2.374, 16.495], [1.959, 7.626, 17.19], [5.879, 7.626, 17.19], [1.955, 4.658, 17.622], [5.876, 4.658, 17.622], [3.918, 6.172, 18.416], [7.839, 6.172, 18.416], [1.957, 2.303, 18.44], [5.877, 2.304, 18.44], [3.915, 3.815, 19.205], [7.836, 3.815, 19.205], [3.918, 0.858, 19.694], [7.839, 0.858, 19.694], [1.959, 6.111, 20.341], [5.879, 6.111, 20.341], [1.956, 3.15, 20.825], [5.877, 3.15, 20.825], [3.919, 4.658, 21.59], [7.839, 4.658, 21.59], [1.957, 0.796, 21.618], [5.878, 0.796, 21.618], [3.916, 2.307, 22.417], [7.836, 2.307, 22.417], [3.919, 7.181, 22.832], [7.84, 7.181, 22.832]]}, "structure_relaxed_in_r2scan": {"lattice_angstrom": [[7.841, 0.0, 0.0], [0.0, 7.841, 0.0], [-1.968, 4.445, 39.332]], "species": ["Zr", "Zr", "V", "V", "Si", "Si", "Si", "Si", "V", "V", "Zr", "Zr", "Zr", "Zr", "Si", "Si", "Ge", "Ge", "Zr", "Zr", "Ge", "Ge", "Si", "Si", "Si", "Si", "Ge", "Ge", "Ge", "Ge", "Si", "Si", "Si", "Si", "Ge", "Ge", "Ge", "Ge", "Si", "Si", "Si", "Si", "Ge", "Ge", "Ge", "Ge", "Si", "Si", "Si", "Si", "Ge", "Ge", "Ge", "Ge", "Si", "Si", "Si", "Si", "Ge", "Ge", "Ge", "Ge", "Si", "Si", "Si", "Si", "Ge", "Ge", "Ge", "Ge", "Si", "Si", "Si", "Si", "Ge", "Ge", "Ge", "Ge", "Si", "Si", "Si", "Si", "Zr", "Zr", "Ge", "Ge", "Ge", "Ge", "Zr", "Zr", "Zr", "Zr", "V", "V", "Si", "Si", "Si", "Si", "V", "V", "Zr", "Zr", "Zr", "Zr", "V", "V", "Si", "Si", "Si", "Si", "V", "V", "Zr", "Zr", "Zr", "Zr", "V", "V", "Si", "Si", "Si", "Si", "V", "V", "Zr", "Zr"], "cartesian_positions_angstrom": [[7.842, 0.163, -15.754], [3.922, 0.163, -15.754], [3.922, 5.043, -15.341], [7.843, 5.043, -15.341], [7.842, 2.618, -14.596], [3.922, 2.618, -14.596], [5.882, 6.594, -14.502], [1.962, 6.594, -14.502], [5.882, 4.21, -13.822], [1.962, 4.21, -13.822], [1.961, 1.289, -13.06], [5.882, 1.289, -13.06], [3.922, 6.264, -12.697], [7.842, 6.264, -12.697], [7.843, 3.444, -12.391], [3.922, 3.444, -12.391], [7.84, 0.551, -10.859], [3.919, 0.551, -10.859], [1.962, 4.057, -10.676], [5.883, 4.057, -10.676], [3.922, 5.997, -9.977], [7.842, 5.997, -9.977], [1.958, 1.513, -9.728], [5.878, 1.513, -9.728], [5.882, 5.872, -8.562], [1.962, 5.872, -8.562], [1.961, 3.68, -7.665], [5.881, 3.68, -7.665], [1.96, 0.203, -7.643], [5.881, 0.203, -7.643], [3.921, 3.881, -6.276], [3.921, 0.059, -6.253], [0.0, 3.881, -6.276], [0.0, 0.059, -6.253], [3.921, 5.881, -4.852], [3.921, 1.96, -4.852], [0.0, 5.881, -4.852], [0.0, 1.96, -4.852], [5.881, 1.96, -3.465], [5.881, 5.881, -3.465], [1.96, 1.96, -3.465], [1.96, 5.881, -3.465], [5.881, 3.921, -2.079], [5.881, 0.0, -2.079], [1.96, 3.921, -2.079], [1.96, 0.0, -2.079], [0.0, 0.0, -0.693], [0.0, 3.921, -0.693], [3.921, 0.0, -0.693], [3.921, 3.921, -0.693], [0.0, 1.96, 0.693], [0.0, 5.881, 0.693], [3.921, 1.96, 0.693], [3.921, 5.881, 0.693], [1.96, 5.881, 2.079], [1.96, 1.96, 2.079], [5.881, 5.881, 2.079], [5.881, 1.96, 2.079], [1.96, 0.0, 3.465], [1.96, 3.921, 3.465], [5.881, 0.0, 3.465], [5.881, 3.921, 3.465], [3.921, 3.921, 4.852], [3.921, 0.0, 4.852], [7.841, 3.921, 4.852], [7.841, 0.0, 4.852], [3.919, 5.873, 6.22], [3.919, 1.973, 6.27], [7.84, 5.873, 6.22], [7.84, 1.973, 6.27], [1.959, 5.847, 7.591], [5.879, 5.847, 7.591], [5.879, 2.002, 7.676], [1.959, 2.002, 7.676], [5.878, 7.814, 8.949], [1.957, 7.814, 8.949], [1.957, 3.958, 9.1], [5.878, 3.958, 9.1], [-0.003, -0.021, 10.401], [3.917, -0.021, 10.401], [7.838, 3.983, 10.604], [3.917, 3.983, 10.604], [1.956, 5.969, 11.341], [5.877, 5.969, 11.341], [7.836, 1.804, 11.852], [3.916, 1.804, 11.852], [7.836, 6.896, 13.097], [3.916, 6.896, 13.097], [7.836, 4.046, 13.329], [3.916, 4.046, 13.329], [5.876, 1.202, 13.891], [1.955, 1.202, 13.891], [1.955, 6.115, 14.628], [5.876, 6.115, 14.628], [1.955, 3.742, 15.216], [5.876, 3.742, 15.216], [7.836, 7.71, 15.386], [3.915, 7.71, 15.386], [3.915, 5.292, 16.077], [7.836, 5.292, 16.077], [3.915, 2.331, 16.502], [7.836, 2.331, 16.502], [1.955, 7.605, 17.226], [5.875, 7.605, 17.226], [1.955, 4.625, 17.649], [5.875, 4.625, 17.649], [3.915, 6.134, 18.446], [7.836, 6.134, 18.446], [1.955, 2.285, 18.465], [5.875, 2.285, 18.465], [3.915, 3.791, 19.244], [7.836, 3.791, 19.244], [3.915, 0.823, 19.711], [7.836, 0.823, 19.711], [1.954, 6.096, 20.385], [5.875, 6.096, 20.385], [1.955, 3.136, 20.842], [5.875, 3.136, 20.842], [3.915, 4.64, 21.619], [7.835, 4.64, 21.619], [1.954, 0.78, 21.643], [5.875, 0.78, 21.643], [3.915, 2.3, 22.413], [7.835, 2.3, 22.413], [3.915, 7.16, 22.873], [7.835, 7.16, 22.873]]}}, {"contact_face": "(001)", "contact_strains_percent": [6.6, 6.6], "area_angstrom2": 61.5, "formula": "Ge32Si52V16Zr24", "electron_barrier_eV": 0.02, "hole_barrier_eV": 1.02, "interface_energy_J_per_m2": 0.45, "k_mesh": [4, 4, 1], "largest_force_eV_per_angstrom": 0.113, "relaxation_settled": true, "thickest_mixed_layer_angstrom": 0.0, "contact_atoms": 60, "contact_atoms_over_3.6_angstrom_from_the_semiconductors": 44, "structure_from_the_learned_potential": {"lattice_angstrom": [[7.841, 0.0, 0.0], [0.0, 7.841, 0.0], [1.946, -1.959, 39.604]], "species": ["Si", "Si", "Si", "Si", "Zr", "Zr", "Zr", "Zr", "Zr", "Zr", "Zr", "Zr", "Ge", "Ge", "Ge", "Ge", "Si", "Si", "Si", "Si", "Ge", "Ge", "Ge", "Ge", "Si", "Si", "Si", "Si", "Ge", "Ge", "Ge", "Ge", "Si", "Si", "Si", "Si", "Ge", "Ge", "Ge", "Ge", "Si", "Si", "Si", "Si", "Ge", "Ge", "Ge", "Ge", "Si", "Si", "Si", "Si", "Ge", "Ge", "Ge", "Ge", "Si", "Si", "Si", "Si", "Ge", "Ge", "Ge", "Ge", "Si", "Si", "Si", "Si", "Ge", "Ge", "Ge", "Ge", "Si", "Si", "Si", "Si", "Si", "Si", "Si", "Si", "Zr", "Zr", "Zr", "Zr", "Zr", "Zr", "Zr", "Zr", "Si", "Si", "Si", "Si", "V", "V", "V", "V", "V", "V", "V", "V", "Si", "Si", "Si", "Si", "Zr", "Zr", "Zr", "Zr", "Zr", "Zr", "Zr", "Zr", "Si", "Si", "Si", "Si", "V", "V", "V", "V", "V", "V", "V", "V"], "cartesian_positions_angstrom": [[1.964, 3.919, -13.958], [5.885, 7.84, -13.958], [1.964, 7.84, -13.958], [5.885, 3.919, -13.958], [0.005, 5.881, -13.266], [0.005, 1.961, -13.266], [3.925, 1.961, -13.266], [3.925, 5.881, -13.266], [1.966, 3.921, -11.168], [1.966, 7.841, -11.168], [5.887, 3.921, -11.168], [5.887, 7.841, -11.168], [7.848, 5.882, -10.506], [7.848, 1.961, -10.506], [3.928, 5.882, -10.506], [3.928, 1.961, -10.506], [1.968, 1.962, -9.035], [5.888, 5.882, -9.035], [5.888, 1.962, -9.035], [1.968, 5.882, -9.035], [5.884, 7.842, -7.618], [1.963, 3.921, -7.618], [1.963, 7.842, -7.618], [5.884, 3.921, -7.618], [3.922, 3.922, -6.247], [3.922, 0.002, -6.247], [0.002, 3.922, -6.246], [0.002, 0.002, -6.246], [3.921, 5.881, -4.852], [3.921, 1.96, -4.852], [0.0, 5.881, -4.852], [0.0, 1.96, -4.852], [5.881, 1.96, -3.465], [5.881, 5.881, -3.465], [1.96, 1.96, -3.465], [1.96, 5.881, -3.465], [5.881, 3.921, -2.079], [5.881, 0.0, -2.079], [1.96, 3.921, -2.079], [1.96, 0.0, -2.079], [0.0, 0.0, -0.693], [0.0, 3.921, -0.693], [3.921, 0.0, -0.693], [3.921, 3.921, -0.693], [0.0, 1.96, 0.693], [0.0, 5.881, 0.693], [3.921, 1.96, 0.693], [3.921, 5.881, 0.693], [1.96, 5.881, 2.079], [1.96, 1.96, 2.079], [5.881, 5.881, 2.079], [5.881, 1.96, 2.079], [1.96, 0.0, 3.465], [1.96, 3.921, 3.465], [5.881, 0.0, 3.465], [5.881, 3.921, 3.465], [3.921, 3.921, 4.852], [3.921, 0.0, 4.852], [7.841, 3.921, 4.852], [7.841, 0.0, 4.852], [3.921, 5.88, 6.244], [3.921, 1.96, 6.244], [7.841, 5.88, 6.244], [7.841, 1.959, 6.244], [5.88, 5.876, 7.636], [5.88, 1.956, 7.637], [1.96, 5.876, 7.636], [1.96, 1.955, 7.637], [5.879, 3.915, 9.009], [1.958, 7.835, 9.009], [5.879, 7.835, 9.009], [1.958, 3.915, 9.009], [3.916, 7.833, 10.42], [7.836, 7.833, 10.42], [7.836, 3.913, 10.42], [3.916, 3.913, 10.42], [3.911, 1.952, 11.839], [7.832, 5.872, 11.839], [3.911, 5.872, 11.839], [7.832, 1.952, 11.84], [1.949, 7.832, 12.486], [5.87, 7.832, 12.486], [1.949, 3.912, 12.486], [5.87, 3.912, 12.486], [7.832, 5.879, 14.58], [3.912, 5.879, 14.58], [3.912, 1.958, 14.58], [7.832, 1.958, 14.58], [5.869, 3.917, 15.285], [5.869, -0.004, 15.285], [1.949, 3.917, 15.285], [1.949, -0.004, 15.285], [3.907, 3.918, 16.991], [3.907, -0.003, 16.991], [7.828, 3.918, 16.991], [7.828, -0.003, 16.991], [5.869, 5.878, 16.995], [5.869, 1.957, 16.995], [1.948, 5.878, 16.995], [1.948, 1.957, 16.995], [3.91, 5.877, 18.686], [3.91, 1.957, 18.686], [7.831, 5.877, 18.686], [7.831, 1.957, 18.686], [5.871, 3.919, 19.404], [5.871, -0.002, 19.404], [1.951, 3.919, 19.404], [1.951, -0.002, 19.404], [3.912, 5.882, 21.524], [3.912, 1.961, 21.524], [7.832, 5.882, 21.524], [7.832, 1.961, 21.524], [5.87, 3.92, 22.238], [5.87, -0.0, 22.238], [1.95, 3.92, 22.238], [1.95, -0.0, 22.238], [3.908, 3.92, 23.932], [3.908, -0.0, 23.932], [7.829, 3.92, 23.932], [7.829, -0.0, 23.932], [5.87, 5.881, 23.929], [5.87, 1.96, 23.929], [1.949, 5.881, 23.929], [1.949, 1.96, 23.929]]}, "structure_relaxed_in_r2scan": {"lattice_angstrom": [[7.841, 0.0, 0.0], [0.0, 7.841, 0.0], [1.944, -1.96, 39.665]], "species": ["Si", "Si", "Si", "Si", "Zr", "Zr", "Zr", "Zr", "Zr", "Zr", "Zr", "Zr", "Ge", "Ge", "Ge", "Ge", "Si", "Si", "Si", "Si", "Ge", "Ge", "Ge", "Ge", "Si", "Si", "Si", "Si", "Ge", "Ge", "Ge", "Ge", "Si", "Si", "Si", "Si", "Ge", "Ge", "Ge", "Ge", "Si", "Si", "Si", "Si", "Ge", "Ge", "Ge", "Ge", "Si", "Si", "Si", "Si", "Ge", "Ge", "Ge", "Ge", "Si", "Si", "Si", "Si", "Ge", "Ge", "Ge", "Ge", "Si", "Si", "Si", "Si", "Ge", "Ge", "Ge", "Ge", "Si", "Si", "Si", "Si", "Si", "Si", "Si", "Si", "Zr", "Zr", "Zr", "Zr", "Zr", "Zr", "Zr", "Zr", "Si", "Si", "Si", "Si", "V", "V", "V", "V", "V", "V", "V", "V", "Si", "Si", "Si", "Si", "Zr", "Zr", "Zr", "Zr", "Zr", "Zr", "Zr", "Zr", "Si", "Si", "Si", "Si", "V", "V", "V", "V", "V", "V", "V", "V"], "cartesian_positions_angstrom": [[1.965, 3.921, -13.999], [5.885, 7.841, -13.999], [1.965, 7.841, -13.999], [5.885, 3.921, -13.999], [0.005, 5.881, -13.292], [0.005, 1.96, -13.292], [3.925, 1.96, -13.292], [3.925, 5.881, -13.292], [1.964, 3.92, -11.213], [1.964, 7.841, -11.213], [5.885, 3.92, -11.213], [5.885, 7.841, -11.213], [7.845, 5.881, -10.509], [7.845, 1.96, -10.509], [3.925, 5.881, -10.509], [3.925, 1.96, -10.509], [1.965, 1.961, -9.002], [5.885, 5.882, -9.002], [5.885, 1.961, -9.002], [1.965, 5.882, -9.002], [5.883, 7.842, -7.616], [1.962, 3.921, -7.616], [1.962, 7.842, -7.616], [5.883, 3.921, -7.616], [3.922, 3.921, -6.238], [3.922, 0.0, -6.238], [0.002, 3.921, -6.238], [0.002, 0.0, -6.238], [3.921, 5.881, -4.852], [3.921, 1.96, -4.852], [0.0, 5.881, -4.852], [0.0, 1.96, -4.852], [5.881, 1.96, -3.465], [5.881, 5.881, -3.465], [1.96, 1.96, -3.465], [1.96, 5.881, -3.465], [5.881, 3.921, -2.079], [5.881, 0.0, -2.079], [1.96, 3.921, -2.079], [1.96, 0.0, -2.079], [0.0, 0.0, -0.693], [0.0, 3.921, -0.693], [3.921, 0.0, -0.693], [3.921, 3.921, -0.693], [0.0, 1.96, 0.693], [0.0, 5.881, 0.693], [3.921, 1.96, 0.693], [3.921, 5.881, 0.693], [1.96, 5.881, 2.079], [1.96, 1.96, 2.079], [5.881, 5.881, 2.079], [5.881, 1.96, 2.079], [1.96, 0.0, 3.465], [1.96, 3.921, 3.465], [5.881, 0.0, 3.465], [5.881, 3.921, 3.465], [3.921, 3.921, 4.852], [3.921, 0.0, 4.852], [7.841, 3.921, 4.852], [7.841, 0.0, 4.852], [3.919, 5.88, 6.243], [3.919, 1.96, 6.243], [7.839, 5.88, 6.243], [7.839, 1.96, 6.243], [5.878, 5.878, 7.63], [5.878, 1.958, 7.63], [1.958, 5.878, 7.63], [1.958, 1.958, 7.63], [5.877, 3.918, 9.003], [1.956, 7.838, 9.003], [5.877, 7.838, 9.003], [1.956, 3.918, 9.003], [3.916, 7.838, 10.389], [7.836, 7.838, 10.389], [7.836, 3.917, 10.389], [3.916, 3.917, 10.389], [3.912, 1.956, 11.842], [7.832, 5.877, 11.842], [3.912, 5.877, 11.842], [7.832, 1.956, 11.842], [1.951, 7.837, 12.481], [5.871, 7.837, 12.481], [1.951, 3.916, 12.481], [5.871, 3.916, 12.481], [7.832, 5.881, 14.579], [3.912, 5.881, 14.579], [3.912, 1.96, 14.579], [7.832, 1.96, 14.579], [5.871, 3.92, 15.284], [5.871, -0.001, 15.284], [1.95, 3.92, 15.284], [1.95, -0.001, 15.284], [3.91, 3.919, 16.97], [3.91, -0.001, 16.97], [7.83, 3.919, 16.97], [7.83, -0.001, 16.97], [5.87, 5.88, 16.98], [5.87, 1.959, 16.98], [1.949, 5.88, 16.98], [1.949, 1.959, 16.98], [3.91, 5.88, 18.683], [3.91, 1.959, 18.683], [7.83, 5.88, 18.683], [7.83, 1.959, 18.683], [5.87, 3.92, 19.43], [5.87, -0.001, 19.43], [1.949, 3.92, 19.43], [1.949, -0.001, 19.43], [3.909, 5.881, 21.511], [3.909, 1.96, 21.511], [7.83, 5.881, 21.511], [7.83, 1.96, 21.511], [5.869, 3.92, 22.259], [5.869, -0.0, 22.259], [1.949, 3.92, 22.259], [1.949, -0.0, 22.259], [3.909, 3.92, 23.971], [3.909, -0.0, 23.971], [7.829, 3.92, 23.971], [7.829, -0.0, 23.971], [5.869, 5.881, 23.965], [5.869, 1.96, 23.965], [1.948, 5.881, 23.965], [1.948, 1.96, 23.965]]}}, {"contact_face": "(001)", "contact_strains_percent": [6.6, 6.6], "area_angstrom2": 76.9, "formula": "Ge40Si76V20Zr33", "electron_barrier_eV": 0.46, "hole_barrier_eV": 0.57, "interface_energy_J_per_m2": 0.79, "rough_electron_barriers_at_the_semiconductors_upper_and_lower_faces_from_the_field_in_its_middle_eV": [0.62, 0.3], "k_mesh": [4, 4, 1], "largest_force_eV_per_angstrom": 0.056, "relaxation_settled": true, "thickest_mixed_layer_angstrom": 0.8, "contact_atoms": 83, "contact_atoms_over_3.6_angstrom_from_the_semiconductors": 60, "structure_from_the_learned_potential": {"lattice_angstrom": [[3.921, 7.841, 0.0], [-7.841, 3.921, 0.0], [1.723, -5.16, 43.151]], "species": ["Zr", "Zr", "Zr", "Zr", "Zr", "Zr", "Zr", "Zr", "Zr", "Zr", "Si", "Si", "Si", "Si", "Si", "Si", "Si", "Si", "Si", "Si", "Zr", "Zr", "Ge", "Ge", "Ge", "Ge", "Ge", "Si", "Si", "Si", "Si", "Si", "Ge", "Ge", "Ge", "Ge", "Ge", "Si", "Si", "Si", "Si", "Si", "Ge", "Ge", "Ge", "Ge", "Ge", "Si", "Si", "Si", "Si", "Si", "Ge", "Ge", "Ge", "Ge", "Ge", "Si", "Si", "Si", "Si", "Si", "Ge", "Ge", "Ge", "Ge", "Ge", "Si", "Si", "Si", "Si", "Si", "Ge", "Ge", "Ge", "Ge", "Ge", "Si", "Si", "Si", "Si", "Si", "Ge", "Ge", "Ge", "Ge", "Ge", "Si", "Si", "Si", "Si", "Si", "Ge", "Ge", "Ge", "Ge", "Ge", "Zr", "Si", "Si", "Si", "Si", "Si", "Si", "Si", "Si", "Si", "Si", "Si", "Zr", "Zr", "Zr", "Zr", "Zr", "Zr", "Zr", "Zr", "Zr", "Zr", "Si", "Si", "Si", "Si", "Si", "V", "V", "V", "V", "V", "V", "V", "V", "V", "V", "Si", "Si", "Si", "Si", "Si", "Zr", "Zr", "Zr", "Zr", "Zr", "Zr", "Zr", "Zr", "Zr", "Zr", "Si", "Si", "Si", "Si", "Si", "V", "V", "V", "V", "V", "V", "V", "V", "V", "V", "Si", "Si", "Si", "Si", "Si"], "cartesian_positions_angstrom": [[-1.679, 5.407, -16.371], [-4.045, 8.539, -16.375], [-4.829, 3.06, -16.351], [1.454, 7.789, -16.326], [0.664, 2.275, -16.304], [-1.384, 8.163, -14.205], [1.022, 5.013, -14.225], [-3.67, 11.24, -14.206], [-2.047, 2.772, -14.151], [-4.37, 5.767, -14.11], [-1.656, 5.51, -13.695], [-4.194, 8.511, -13.692], [-4.931, 3.042, -13.648], [1.37, 7.773, -13.574], [0.804, 2.272, -13.551], [-0.886, 1.05, -12.313], [-0.5, 4.087, -12.067], [-3.412, 3.78, -11.964], [-2.921, 7.85, -11.844], [-0.319, 7.953, -11.742], [-6.154, 4.373, -11.493], [-5.731, 7.781, -11.406], [-3.806, 9.976, -10.688], [-3.69, 5.834, -10.617], [-0.066, 5.946, -10.461], [-0.072, 9.881, -10.342], [-0.167, 2.245, -10.331], [2.039, 5.873, -9.204], [-5.819, 5.84, -9.152], [-2.056, 9.83, -9.004], [-1.933, 5.847, -8.959], [-2.061, 2.029, -8.925], [-5.846, 7.842, -7.733], [1.973, 7.81, -7.688], [-5.882, 3.938, -7.608], [-1.966, 7.844, -7.631], [-1.981, 3.94, -7.528], [0.012, 7.83, -6.262], [-3.945, 3.933, -6.2], [-3.926, 7.838, -6.258], [-0.016, 0.008, -6.247], [0.042, 3.92, -6.258], [-3.921, 1.96, -4.852], [-3.921, 5.881, -4.852], [-3.921, 9.802, -4.852], [0.0, 1.96, -4.852], [0.0, 5.881, -4.852], [1.96, 5.881, -3.465], [-1.96, 1.96, -3.465], [-1.96, 5.881, -3.465], [-1.96, 9.802, -3.465], [-5.881, 5.881, -3.465], [1.96, 7.841, -2.079], [-1.96, 3.921, -2.079], [-1.96, 7.841, -2.079], [-5.881, 3.921, -2.079], [1.96, 3.921, -2.079], [-3.921, 7.841, -0.693], [0.0, 0.0, -0.693], [0.0, 3.921, -0.693], [0.0, 7.841, -0.693], [-3.921, 3.921, -0.693], [-3.921, 9.802, 0.693], [0.0, 1.96, 0.693], [0.0, 5.881, 0.693], [-3.921, 1.96, 0.693], [-3.921, 5.881, 0.693], [-1.96, 5.881, 2.079], [-1.96, 9.802, 2.079], [-5.881, 5.881, 2.079], [1.96, 5.881, 2.079], [-1.96, 1.96, 2.079], [-1.96, 7.841, 3.465], [-5.881, 3.921, 3.465], [1.96, 3.921, 3.465], [1.96, 7.841, 3.465], [-1.96, 3.921, 3.465], [0.0, 3.921, 4.852], [0.0, 7.841, 4.852], [-3.921, 3.921, 4.852], [-3.921, 7.841, 4.852], [0.0, 0.0, 4.852], [-0.004, 5.883, 6.205], [-3.918, 1.959, 6.245], [-3.932, 5.882, 6.248], [-3.89, 9.796, 6.25], [-0.001, 1.96, 6.288], [1.949, 5.851, 7.563], [-5.868, 5.836, 7.675], [-1.942, 5.98, 7.598], [-1.998, 1.999, 7.701], [-1.92, 9.8, 7.701], [1.911, 7.761, 9.004], [-5.793, 7.845, 8.975], [-1.836, 4.141, 9.098], [-5.788, 3.902, 9.129], [-1.924, 7.83, 9.169], [-3.682, 2.274, 10.21], [-3.942, 11.577, 10.36], [0.212, 4.277, 10.457], [-3.941, 7.648, 10.503], [0.03, 7.325, 10.662], [-3.514, 5.003, 10.927], [-1.006, 1.928, 10.962], [-4.294, 9.328, 12.236], [-5.066, 3.725, 12.313], [1.235, 8.516, 12.404], [-1.922, 6.087, 12.441], [0.468, 2.994, 12.472], [-1.517, 8.858, 12.865], [0.768, 5.728, 12.85], [-4.645, 6.511, 12.956], [-2.331, 3.389, 13.029], [0.049, 0.261, 13.003], [-4.274, 9.27, 15.033], [-5.051, 3.785, 15.094], [1.211, 8.486, 15.097], [-1.937, 6.136, 15.122], [0.431, 2.996, 15.154], [-4.663, 6.534, 15.774], [0.821, 5.742, 15.74], [-1.534, 8.884, 15.714], [0.034, 0.239, 15.8], [-2.324, 3.383, 15.814], [-3.504, 4.965, 17.493], [2.006, 4.188, 17.475], [-0.361, 7.32, 17.464], [-2.708, 10.419, 17.475], [-1.148, 1.804, 17.499], [-3.09, 7.728, 17.47], [2.373, 6.894, 17.481], [-3.921, 2.193, 17.481], [-6.229, 5.347, 17.489], [-0.73, 4.583, 17.484], [-1.925, 6.138, 19.171], [-4.278, 9.269, 19.181], [1.204, 8.48, 19.176], [-5.069, 3.776, 19.178], [0.429, 2.997, 19.173], [-4.669, 6.525, 19.894], [0.817, 5.74, 19.898], [-1.536, 8.877, 19.9], [0.03, 0.252, 19.896], [-2.318, 3.389, 19.892], [-1.923, 6.133, 22.01], [-4.277, 9.273, 22.014], [1.212, 8.486, 22.013], [-5.061, 3.782, 22.015], [0.427, 2.999, 22.015], [-4.667, 6.528, 22.721], [0.82, 5.744, 22.73], [-1.533, 8.876, 22.726], [0.035, 0.254, 22.73], [-2.32, 3.389, 22.728], [-3.495, 4.968, 24.416], [2.01, 4.176, 24.419], [-0.355, 7.32, 24.428], [-2.713, 10.435, 24.418], [-1.16, 1.809, 24.42], [-3.103, 7.706, 24.422], [2.38, 6.923, 24.428], [-3.885, 2.194, 24.425], [-6.23, 5.352, 24.414], [-0.754, 4.576, 24.413], [-1.928, 6.145, 26.131], [-4.273, 9.273, 26.136], [1.204, 8.476, 26.169], [-5.06, 3.777, 26.118], [0.43, 2.998, 26.108]]}, "structure_relaxed_in_r2scan": {"lattice_angstrom": [[3.921, 7.841, 0.0], [-7.841, 3.921, 0.0], [1.757, -5.135, 43.227]], "species": ["Zr", "Zr", "Zr", "Zr", "Zr", "Zr", "Zr", "Zr", "Zr", "Zr", "Si", "Si", "Si", "Si", "Si", "Si", "Si", "Si", "Si", "Si", "Zr", "Zr", "Ge", "Ge", "Ge", "Ge", "Ge", "Si", "Si", "Si", "Si", "Si", "Ge", "Ge", "Ge", "Ge", "Ge", "Si", "Si", "Si", "Si", "Si", "Ge", "Ge", "Ge", "Ge", "Ge", "Si", "Si", "Si", "Si", "Si", "Ge", "Ge", "Ge", "Ge", "Ge", "Si", "Si", "Si", "Si", "Si", "Ge", "Ge", "Ge", "Ge", "Ge", "Si", "Si", "Si", "Si", "Si", "Ge", "Ge", "Ge", "Ge", "Ge", "Si", "Si", "Si", "Si", "Si", "Ge", "Ge", "Ge", "Ge", "Ge", "Si", "Si", "Si", "Si", "Si", "Ge", "Ge", "Ge", "Ge", "Ge", "Zr", "Si", "Si", "Si", "Si", "Si", "Si", "Si", "Si", "Si", "Si", "Si", "Zr", "Zr", "Zr", "Zr", "Zr", "Zr", "Zr", "Zr", "Zr", "Zr", "Si", "Si", "Si", "Si", "Si", "V", "V", "V", "V", "V", "V", "V", "V", "V", "V", "Si", "Si", "Si", "Si", "Si", "Zr", "Zr", "Zr", "Zr", "Zr", "Zr", "Zr", "Zr", "Zr", "Zr", "Si", "Si", "Si", "Si", "Si", "V", "V", "V", "V", "V", "V", "V", "V", "V", "V", "Si", "Si", "Si", "Si", "Si"], "cartesian_positions_angstrom": [[-1.733, 5.374, -16.396], [-4.077, 8.493, -16.39], [-4.863, 3.032, -16.352], [1.396, 7.75, -16.301], [0.625, 2.252, -16.331], [-1.413, 8.133, -14.212], [1.003, 4.939, -14.256], [-3.67, 11.226, -14.203], [-2.072, 2.727, -14.153], [-4.469, 5.733, -14.191], [-1.734, 5.478, -13.702], [-4.214, 8.466, -13.709], [-4.957, 2.998, -13.654], [1.348, 7.724, -13.543], [0.733, 2.224, -13.59], [-0.93, 0.999, -12.294], [-0.503, 4.186, -12.049], [-3.431, 3.785, -12.005], [-2.96, 7.915, -11.807], [-0.329, 7.99, -11.728], [-6.155, 4.35, -11.517], [-5.726, 7.831, -11.46], [-3.779, 10.012, -10.585], [-3.721, 5.838, -10.627], [-0.071, 5.99, -10.431], [-0.049, 9.914, -10.339], [-0.159, 2.265, -10.4], [2.037, 5.921, -9.167], [-5.803, 5.803, -9.113], [-2.009, 9.828, -8.959], [-1.962, 5.862, -8.951], [-2.022, 2.039, -8.927], [-5.853, 7.854, -7.743], [1.983, 7.835, -7.667], [-5.863, 3.926, -7.571], [-1.971, 7.846, -7.613], [-1.979, 3.948, -7.535], [0.011, 7.831, -6.257], [-3.924, 3.929, -6.185], [-3.932, 7.836, -6.254], [-0.006, 0.01, -6.234], [0.037, 3.922, -6.261], [-3.921, 1.96, -4.852], [-3.921, 5.881, -4.852], [-3.921, 9.802, -4.852], [0.0, 1.96, -4.852], [0.0, 5.881, -4.852], [1.96, 5.881, -3.465], [-1.96, 1.96, -3.465], [-1.96, 5.881, -3.465], [-1.96, 9.802, -3.465], [-5.881, 5.881, -3.465], [1.96, 7.841, -2.079], [-1.96, 3.921, -2.079], [-1.96, 7.841, -2.079], [-5.881, 3.921, -2.079], [1.96, 3.921, -2.079], [-3.921, 7.841, -0.693], [0.0, 0.0, -0.693], [0.0, 3.921, -0.693], [0.0, 7.841, -0.693], [-3.921, 3.921, -0.693], [-3.921, 9.802, 0.693], [0.0, 1.96, 0.693], [0.0, 5.881, 0.693], [-3.921, 1.96, 0.693], [-3.921, 5.881, 0.693], [-1.96, 5.881, 2.079], [-1.96, 9.802, 2.079], [-5.881, 5.881, 2.079], [1.96, 5.881, 2.079], [-1.96, 1.96, 2.079], [-1.96, 7.841, 3.465], [-5.881, 3.921, 3.465], [1.96, 3.921, 3.465], [1.96, 7.841, 3.465], [-1.96, 3.921, 3.465], [0.0, 3.921, 4.852], [0.0, 7.841, 4.852], [-3.921, 3.921, 4.852], [-3.921, 7.841, 4.852], [0.0, 0.0, 4.852], [-0.009, 5.885, 6.197], [-3.92, 1.962, 6.23], [-3.932, 5.886, 6.248], [-3.876, 9.8, 6.243], [0.012, 1.961, 6.273], [1.958, 5.874, 7.529], [-5.872, 5.857, 7.673], [-1.939, 5.968, 7.599], [-1.992, 2.024, 7.652], [-1.907, 9.825, 7.693], [1.931, 7.78, 8.986], [-5.788, 7.88, 8.958], [-1.792, 4.118, 9.098], [-5.775, 3.926, 9.126], [-1.88, 7.842, 9.17], [-3.656, 2.271, 10.201], [-3.934, 11.527, 10.362], [0.233, 4.335, 10.448], [-3.921, 7.656, 10.466], [0.093, 7.27, 10.635], [-3.532, 4.972, 10.902], [-1.03, 1.893, 10.97], [-4.302, 9.316, 12.173], [-5.068, 3.706, 12.291], [1.217, 8.519, 12.403], [-1.929, 6.041, 12.407], [0.446, 2.981, 12.426], [-1.519, 8.846, 12.783], [0.764, 5.73, 12.827], [-4.66, 6.477, 12.933], [-2.347, 3.375, 13.032], [0.013, 0.263, 13.0], [-4.287, 9.262, 14.96], [-5.067, 3.802, 15.052], [1.2, 8.466, 15.078], [-1.94, 6.124, 15.092], [0.432, 2.978, 15.117], [-4.666, 6.539, 15.759], [0.817, 5.729, 15.743], [-1.559, 8.888, 15.706], [0.029, 0.22, 15.793], [-2.338, 3.374, 15.824], [-3.51, 4.979, 17.467], [2.014, 4.176, 17.456], [-0.388, 7.313, 17.434], [-2.733, 10.413, 17.46], [-1.149, 1.789, 17.467], [-3.096, 7.735, 17.454], [2.371, 6.87, 17.466], [-3.948, 2.19, 17.464], [-6.232, 5.338, 17.464], [-0.734, 4.573, 17.474], [-1.929, 6.135, 19.162], [-4.286, 9.262, 19.184], [1.191, 8.473, 19.157], [-5.073, 3.774, 19.168], [0.422, 2.984, 19.164], [-4.673, 6.518, 19.932], [0.814, 5.729, 19.937], [-1.544, 8.877, 19.942], [0.019, 0.243, 19.941], [-2.327, 3.382, 19.933], [-1.927, 6.128, 21.999], [-4.285, 9.266, 22.007], [1.196, 8.482, 22.001], [-5.07, 3.777, 22.002], [0.42, 2.99, 22.004], [-4.669, 6.522, 22.757], [0.814, 5.737, 22.77], [-1.55, 8.871, 22.772], [0.023, 0.249, 22.787], [-2.322, 3.385, 22.781], [-3.497, 4.973, 24.478], [2.011, 4.164, 24.477], [-0.374, 7.306, 24.471], [-2.729, 10.431, 24.487], [-1.15, 1.812, 24.493], [-3.115, 7.685, 24.487], [2.361, 6.895, 24.483], [-3.915, 2.196, 24.474], [-6.21, 5.356, 24.466], [-0.736, 4.573, 24.479], [-1.934, 6.135, 26.176], [-4.283, 9.253, 26.196], [1.192, 8.467, 26.182], [-5.064, 3.778, 26.151], [0.438, 2.996, 26.164]]}}], "notes_on_the_results": {"notes": ["at electron barriers under 0.13 eV the Fermi level is inside r²SCAN's own conduction band, whose electrons may hold the barrier up", "in 1 of its 3 cells the two crystals have mixed, so the interface isn't abrupt: the barrier there is that of the mixed layer found, and not of the contact's own crystal and face, and the interface energy includes the heat of that reaction, as far as this thin cell and short search let it go", "the search could add or remove atoms at the chemical potentials given, as if from a reservoir, and the interface energy includes what that gained; had the two crystals been their only source, with pure elements left over, the same cells would give 2.12 J/m², or less if those elements reacted in turn"]}, "run_times": ["structure search with the learned potential PET-MAD, 4 runs (120 to 169 atoms): 546 to 915 s each on 16 vCPUs (AMD EPYC).", "r²SCAN relaxation in our DFT code, 3 runs (124 to 169 atoms): 85 to 210 s each on 16 vCPUs (AMD EPYC).", "r²SCAN single point in our DFT code (126 atoms): 632 s on 16 vCPUs (AMD EPYC).", "r²SCAN single point in our DFT code (124 atoms): 200 s on 16 vCPUs (Intel Xeon).", "r²SCAN single point in our DFT code (169 atoms): 155 s on 60 vCPUs (AMD EPYC)."]}